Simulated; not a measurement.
{"formula": "CeVO4", "space_group": "I4_1/amd", "property": "relaxed structure and ground state", "method": {"name": "r²SCAN+U (U = 1 eV on Ce and 1 eV on V)", "program": "dft", "in_general": "The crystal is relaxed with density functional theory in a plane-wave PAW code, using r²SCAN+U, with spin. That is r²SCAN, a meta-GGA functional, with Dudarev's U of 1.4 eV on Ti, 1 eV on V, 1 eV on Cr, 1.7 eV on Mn, 2.5 eV on Fe, 2.3 eV on Co, 2.4 eV on Ni, 2.7 eV on Mo, 3 eV on W, 1 eV on Ce and 1 eV on uranium. DFT starts from a learned potential's guess (PET-MAD or PET-OMat) where that lies near the starting structure, and from the starting structure too where the guess goes far. A few collinear magnetic orders are tried wherever a moment survives, and the relaxation keeps the starting symmetry unless such an order, or an order of the orbitals, lowers it. All this is at 0 K, for perfectly ordered crystals, without zero-point energy, spin–orbit coupling or long-range dispersion forces. On Ce and uranium the U acts on the f orbitals. We chose 1 eV since it fits the measured enthalpies of 5 compounds of Ce best. Those of 13 of uranium would fit a little better at 0.5 eV, but a smaller U gives smaller gaps. With each compound left out of the fit, they miss by 0.03 and 0.04 eV per atom on average, and trivalent uranium comes out about 0.1 too low. Of six compounds that the fit never saw, the bromides and iodides miss by 0.04, and the other two by more. The gaps of both metals' compounds come out too narrow: UO₂'s is 1.2 eV against a measured 2.0 to 2.5 (Chen and Kaltsoyannis, J. Phys. Chem. C 126, 11426, 2022), and CeO₂'s 2.3 against 3.25 (Lukens et al., Chemical Science, 2023). A U of 3 eV would make the first 2.7, but hardly widens CeO₂'s, whose f shell is empty. An open f shell's orbitals can order and distort a crystal that is really symmetric, as they strain cubic UO₂ by 2.7%. Such a distortion is averaged out of the printed crystal, as a magnetic order's is, unless it reaches 3% or 0.1 Å. On the other metals the U acts on the d orbitals, made orthogonal to their neighbours' orbitals. Shinagawa et al. fitted the values to oxides' enthalpies and cathodes' voltages (2026, arXiv:2611.35542), and we refitted V's and Fe's to measured enthalpies, since theirs act on other orbitals and are too strong on these. With a U the d or f electrons can settle in several states. So where a magnetic ion's electrons have a choice of orbitals, or a magnet has little or no gap, the DFT code searches for the lowest state within the cell. Where its orbitals have less symmetry than the crystal, the atoms are free to follow. Bonding puts some charge into orbitals that are formally empty, most often under 0.4 of an electron for each orbital and spin, but up to about 0.75 in those that point at the anions around trivalent or tetravalent Mn or Ni. So a d shell's printed occupations add up to more than its ion's count, by about 0.3 for a divalent ion in an oxide, 1 for a trivalent one, 2 for a tetravalent one, and 2 to 4.5 where it is formally empty. In an oxide, an f shell's excess is about 0.2 for Ce³⁺ or U³⁺, 0.9 for Ce⁴⁺, 0.8 for U⁴⁺, 1.7 for U⁵⁺ and 2.6 for U⁶⁺, so from U⁴⁺ up the valence shows in how many orbitals are nearly full, and not in their sum.", "caveats": ["The reference energies of O₂, F₂, Cl₂ and each metal with a U, and most values of U, were fitted to measured formation enthalpies, which may have included this crystal's."]}, "values": {"volume_Å3_per_atom": 14.83, "density_g_per_cm3": 4.76, "formation_energy_eV_per_atom": -3.194, "band_gap_eV": 0.55, "least_direct_gap_eV": 0.69, "magnetic_order": "antiferromagnetic", "net_spin_moment_μB_per_formula_unit": 0.0, "largest_atomic_spin_moment_μB": 0.91}, "structure": {"origin_choice": 2, "cell": {"a": 7.409, "c": 6.483}, "sites": [["Ce", "4a", 0, 0.75, 0.125], ["V", "4b", 0, 0.25, 0.375], ["O", "16h", 0, 0.0718, 0.2065]], "relaxed_in": "r²SCAN+U (U = 1 eV on Ce and 1 eV on V)", "starting_structure": "a measured one from the Crystallography Open Database", "before_relaxation": {"space_group": "I4_1/amd", "origin_choice": 2, "cell": {"a": 7.383, "c": 6.485}, "sites": [["Ce", "4a", 0, 0.75, 0.125], ["V", "4b", 0, 0.25, 0.375], ["O", "16h", 0, 0.0717, 0.2066]]}}, "measured": ["Measured at an unlisted temperature: a = 7.383 Å and c = 6.485 Å (Zeitschrift für Naturforschung B 45, 598, 1990; COD 7223689). The relaxed volume is 0.7% larger. In the measured cell, the relaxed fractional coordinates put every atom within 0.01 Å of its measured place."], "notes_on_the_results": {"notes": ["Relaxed CeVO₄: space group I4_1/amd, 12 atoms in the primitive cell, 14.83 Å³ per atom, 4.76 g/cm³", "Neighbours: Ce has 8 O (4 at 2.44 and 4 at 2.52 Å) [distorted CeO₈ triangular dodecahedron]. V has 4 O at 1.71 Å [VO₄ tetrahedron, angles 101 to 114°]. O has 1 V at 1.71 Å and 2 Ce at 2.44 and 2.52 Å. The shortest Ce–V distance is 3.24 Å.", "Formation energy: −3.194 eV per atom, from Ce's fitted energy, V's fitted energy and O₂'s fitted energy.", "Magnetism: undecided, since the lowest states are too close to rank with confidence. One has a net moment of 1.0 μB per formula unit, and the results here are for another, which is antiferromagnetic, with no net moment. Spins are opposed in all of the Ce–Ce pairs at 4.04 Å. The spins form alternating (110) layers, 2.6 Å apart. The moments within atomic spheres, whose radii are about 0.4 of each atom's shortest bond and so grow with it, are Ce ±0.91 μB.", "This is the lowest state found from seven collinear starts. On the structure relaxed from parallel spins, rougher runs with fewer k-points give the states these energies in meV per Ce, by the share of Ce–Ce pairs that are opposed: this order (all at 4.04 Å, all at 6.11 Å and none at 6.16 Å), −0.5; 3/4 at 4.04 Å, 1/4 at 6.11 Å and half at 6.16 Å, −0.3; half at 4.04 Å, half at 6.11 Å and half at 6.16 Å, −0.3; half at 4.04 Å, half at 6.11 Å and all at 6.16 Å, −0.1; parallel, 0. With the full k-points, and relaxed only where that promised a gain, this state lies 0.5 meV per Ce below parallel spins. Relaxing this order promised next to no gain, so its structure is the one to which the parallel start relaxed. The gap depends on the order: in r²SCAN+U and on the same k-points, the other state, with a net moment of 1.0 μB per formula unit, has a gap that is 0.06 eV narrower. The list leaves out further states, from +0.4 up.", "Occupations of the f and d shells' natural orbitals, out of 1 for each spin, with U = 1 eV on Ce and 1 eV on V: Ce, majority 0.96, 0.02 × 3, 0.01 × 3 and minority 0.02 × 2, 0.01 × 5; V, majority 0.35 × 3, 0.30, 0.28 and minority 0.35 × 2, 0.33, 0.30, 0.28.", "These electrons may settle in several states, and this is the lowest that a search found in this cell. The moment on Ce is the spin alone, without the orbital moment, which opposes the spin and is usually larger.", "Band gap (r²SCAN+U): 0.55 eV, indirect, from the zone-boundary point k = (0.5, 0.5, 0) to Γ. The least direct gap is 0.69 eV, at Γ. Here k is in the reciprocal axes of the conventional cell."]}, "run_times": {"this_calculation": ["r²SCAN+U single point, 10 runs: from 7 s (12 atoms, 4×4×4 k-mesh, light settings) to 65 s (12 atoms, 4×4×4 k-mesh, spin-polarised) on 4 vCPUs (AMD EPYC), summing to 5.0 min.", "r²SCAN+U single point, 3 runs (24 atoms, 32 k-points, spin-polarised, light settings): 19 to 25 s each on 16 vCPUs (AMD EPYC), summing to 67 s.", "r²SCAN+U search for the lowest filling of the orbitals, 2 runs (12 atoms, 3×3×3 k-mesh, spin-polarised, light settings): 11 to 95 s each on 4 vCPUs (AMD EPYC).", "r²SCAN+U relaxation (12 atoms, 5×5×5 k-mesh, spin-polarised, 5 steps): 33 s on 16 vCPUs (AMD EPYC).", "r²SCAN+U single point with band energies (12 atoms, 6×6×6 k-mesh, bands at 95 k-points, spin-polarised): 30 s on 16 vCPUs (AMD EPYC).", "r²SCAN+U single point with band energies (12 atoms, 6×6×6 k-mesh, bands at 21 k-points, spin-polarised): 78 s on 4 vCPUs (AMD EPYC).", "Together these used 67 vCPU-minutes."]}}